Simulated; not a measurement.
{"formula": "Bi2MgO6", "space_group": "P4_2/mnm", "property": "point defect", "of": {"defect": "Al on Mg's site"}, "method": {"name": "HSE06 supercell at one k-point, with the atoms held where r²SCAN left them after a search in PBEsol, and corrected for its size", "program": "VASP 6.6.1, with our DFT code for the band gap and the permittivities, and pydefect 0.10.1 for the correction", "known_error": "Twenty donors' levels were 0.13 eV from measured ones on average, but the eight deeper than 0.1 eV were 0.3 off and the worst 1.2."}, "notes": ["Only the nearest neighbours are listed, so longer bonds may be left out.", "The remaining notes are on the crystal's structure and ground state.", "The ground state's two gaps alone don't show whether spin–orbit coupling has inverted the bands."], "caution": "Some of these results are doubtful; see the notes after them.", "structure": {"cell": {"a": 4.843, "c": 9.762}, "sites": [["Bi", "4e", 0, 0, 0.333], ["Mg", "2a", 0, 0, 0], ["O", "4f", 0.3035, 0.3035, 0], ["O", "8j", 0.3075, 0.3075, 0.3344]], "relaxed_in": "r²SCAN", "starting_structure": "a calculated one from the Materials Project"}, "values": {"host_band_gap_eV": 1.04, "stable_charges": [1, 0], "further_charges_may_be_stable": true, "transition_levels": [{"charges": "+1/0", "above_valence_band_eV": null, "below_conduction_band_eV": null}]}, "ground_state": {"method": "r²SCAN", "program": "our DFT code", "energy_above_hull_meV_per_atom": 14, "magnetic_order": "none"}, "notes_on_the_results": {"notes": ["Charges from +1 to −1 were calculated, in a supercell of 72 atoms whose images lie 9.7 Å apart. There, at one mean-value k-point, away from Γ, VASP relaxed seven defect structures with PBEsol, and then, with r²SCAN, the best at each charge that the defect held. A relaxation stops, often at its first step in the second functional, once it is predicted to gain under 4 meV more in the first or 8 meV in the second, and that gain is counted. One that runs out of steps may have up to 50 meV left. The size correction (after Kumagai and Oba) uses a static permittivity of 12.0 to 16.0 by axis, from our DFT code's perturbation theory with r²SCAN. That functional gives this crystal a direct gap of only 0.10 eV, so the permittivity is a rough one, from a coarse k-mesh that avoids the points of high symmetry.", "VASP then ran HSE06 on two of the defect's structures and on the perfect cell, with the atoms held. Those are the states that were stable in r²SCAN or might become so, and the hybrid hasn't tested any other charge. The valence-band top is the perfect cell's highest level, moved by r²SCAN's step from its k-point to the true top, and the gap of 1.0 eV is HSE06's by our DFT code. These values leave out spin–orbit coupling, which widens the ground state's gap by 0.04 eV.", "As the Fermi level rises through the gap, the defect's charge goes from +1 to 0. (+1/0) isn't settled: at a charge of 0, not every starting structure settled in the search for a distortion that traps its electron. It isn't known whether the defect can turn negative.", "Counting from the valence-band top, the study from r²SCAN's energies, in the same gap, has (+1/0) not settled.", "At a charge of +1, it has 6 O at 1.96 Å, where Mg had 6 O at 2.08 Å.", "In HSE06 some of the charge is in a band at a charge of 0, so that state is left out.", "At a charge of −1 the extra electrons spread widely from each of the search's usual starting structures that settled in PBEsol, whose conduction band lies too low. So three distorted starting structures were relaxed again at a k-point where that band lies 0.83 eV higher. None gave a settled structure with those electrons localised in the gap. A DX centre isn't ruled out.", "These further numbers aren't settled. A state at a charge of 0 isn't counted, since some of the charge is in a band. If it is counted, then by HSE06's own states, at +1 and 0, (+1/0) lies 0.53 eV inside the conduction band. The energy of so spread an electron depends on the cell. At its one k-point, the perfect crystal's lowest empty level lies 0.84 eV above the conduction-band bottom, and the electron gains up to 0.14 eV by exchange with itself.", "In r²SCAN the crystal's bands meet or nearly do, so its step to the valence-band top is rough.", "The remaining notes are on the crystal's structure and ground state.", "In r²SCAN, a gap as narrow as this crystal's is often half the real one, or less."]}, "run_times": {"this_property": ["Our DFT code, HSE06 single point (18 atoms, 64 k-points): 32 s on 16 vCPUs (AMD EPYC).", "Our DFT code, r²SCAN single point with band energies (18 atoms, 72 k-points, bands at 4 k-points): 19 s on 4 vCPUs (Intel Xeon).", "Our DFT code, r²SCAN DFPT permittivity and Born charges with their ground state (18 atoms, 75 k-points): 2.5 min on 16 vCPUs (AMD EPYC).", "Our DFT code, r²SCAN DFPT Γ-point phonons with their ground state (18 atoms, 75 k-points): 15 min on 16 vCPUs (AMD EPYC).", "pydefect, finite-size charge corrections, 7 runs: 2 to 3 s each on 4 vCPUs (AMD EPYC), summing to 18 s.", "Its runs, timed or not, include those on the perfect crystal, and the semilocal search for the defect's structures."]}}